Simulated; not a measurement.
{"formula": "CaV3Sb4", "space_group": "Fmmm", "property": "dilute substitutional solute", "of": {"solute": "Nb"}, "method": {"name": "r²SCAN supercell, relaxed in a fixed cell and corrected for its strain", "program": "dft", "known_error": "In pure non-magnetic metals, plain r²SCAN missed 22 measured heats of solution by 0.13 eV on average and up to 0.5, 32 changes of volume by 0.6 Å³ and up to 3.8, with transition metals' the worst, and 18 bindings with a vacancy by 0.07 eV and up to 0.2, and all three heats at saturation were 0.3 to 0.7 eV too high; no compound was checked; no magnet was checked in this functional."}, "notes": ["One atom of Nb took the place of one of V or Sb or Ca in an antiferromagnetic supercell of 64 atoms that repeats every 11.3 Å, and the atoms were relaxed in the fixed cell. Each of six unlike sites was calculated.", "An element's sites are numbered in the order in which the structure lists them.", "The values leave out spin–orbit coupling.", "The remaining notes are on the crystal's structure and ground state.", "r²SCAN can give a metal moments that are too large, or that the real one lacks, and can choose the wrong order.", "r²SCAN's large moments on V made several metals' volumes over 5% too large in our tests."], "caution": "Some of these results are doubtful; see the notes after them.", "values": {"replaces": "V", "site": ["V", "16j", 0.25, 0.25, 0.0928], "heat_of_solution_from_its_element_eV": -0.53, "chemical_potential_of_the_replaced_atom_for_that_heat_from_its_element_eV": -0.47, "heat_of_solution_at_saturation_eV": 0.1, "change_of_volume_Å3_per_solute_atom": 2.8, "solute_moment_μB": 0.3}, "structure": {"cell": {"a": 5.673, "b": 10.084, "c": 24.122}, "sites": [["Ca", "8i", 0, 0, 0.1954], ["V", "8i", 0, 0, 0.4127], ["V", "16j", 0.25, 0.25, 0.0928], ["Sb", "8h", 0, 0.328, 0], ["Sb", "8i", 0, 0, 0.0645], ["Sb", "16m", 0, 0.156, 0.3179]], "relaxed_in": "r²SCAN", "starting_structure": "a calculated one from the Open Quantum Materials Database"}, "ground_state": {"method": "r²SCAN", "program": "dft", "energy_above_hull_meV_per_atom": 56, "magnetic_order": "antiferromagnetic"}, "notes_on_the_results": {"notes": ["Its heat of solution on V2 is −0.53 eV, counted from bcc Nb (space group Im-3m), so dissolving it gives off heat. By these energies the host lies above a mixture of other phases, and so can't grow in equilibrium. The conditions that those would set stand in for its growth, and of them the one that favours the solute most is taken, with a chemical potential, counted from the element at 0 K, of −0.47 eV for V, in equilibrium with solid VSb from the Materials Project and solid V₃Sb₄ from Alexandria. The heat would be −0.48 eV on V1, 0.89 eV on Sb1, 1.01 eV on Ca, 1.19 eV on Sb3 and 1.59 eV on Sb2, in the growth that favours each. So those differences needn't be site preferences. The Nb prefers the site of V2 to that of Ca by 1.53 eV where the host is grown poorest in V or Ca, and the site of V2 to that of Sb1 by 1.22 eV where it is poorest in Sb. At saturation the heat on V2 is 0.10 eV, with chemical potentials, counted from the elements at 0 K, of −0.46 eV for Nb and −0.30 eV for V, in equilibrium with solid VSb from the Materials Project, solid NbSb₂ from the Materials Project and solid Nb₅Sb₄ from the Materials Project. The higher the heat at saturation, the less dissolves. The host lies 56 meV per atom above its competing phases of other formulas, and is taken as level with them for the chemical potentials, which is a convention: setting them by the host and some of those phases could move a heat by many times that much.", "With the Nb on V2, relaxing moves the nearest atoms: 6 Sb by up to 0.12 Å outwards; 4 V by under 0.01 Å on average. The Nb ends 0.08 Å off the site, and as nearest neighbours has 6 Sb at 2.80 to 3.01 Å and 4 V at 2.82 to 2.91 Å. By the cell's stress and the host's bulk modulus, each atom of Nb would swell the crystal by 2.8 Å³, or 13% of a mean atom's volume. The Nb has a moment of 0.33 μB. A real solute's may fluctuate or be screened, which this calculation can't show, and its size and heat depend on it. The cell has a net moment of 0.96 μB, against the solute's.", "On V1 the Nb would change the volume by +3.8 Å³, has next to no moment, and has 6 Sb at 2.80 to 2.93 Å and 4 V at 2.86 to 2.89 Å. On Sb1 it would change the volume by −6.0 Å³, ends 0.74 Å off the site, has a moment of 0.30 μB, and has 4 V at 2.62 to 2.72 Å and 4 Sb at 2.89 to 2.99 Å. On Ca it would change the volume by −11.4 Å³, ends 0.70 Å off the site, has a moment of 1.02 μB, and has 5 Sb at 2.81 to 3.16 Å and 2 V at 3.15 to 3.25 Å. On Sb3 it would change the volume by −2.9 Å³, has next to no moment, and has 3 V at 2.50 to 2.59 Å, 3 Sb at 2.94 Å and 3 Ca at 3.51 to 3.55 Å.", "No site between the atoms was calculated. Each cell was relaxed again after the Nb had been pushed 0.3 Å off its place, so that no symmetry could hold it. That lowered the cell's energy by 0.05 eV for the lone Nb on Ca, and the results above are for that form. A lower form may still have been missed. Zero-point motion and the entropy of vibrations are left out.", "The remaining notes are on the crystal's structure and ground state.", "In its magnetic order, a distortion shifts atoms by up to 0.09 Å, which is averaged out in the structure that is given."]}, "run_times": {"this_property": ["Choice of a supercell: 2 s on 16 vCPUs (Intel Xeon).", "r²SCAN single point, 24 runs (spin-polarised): from 94 s (64 atoms, 18 k-points) to 10 min (64 atoms, 108 k-points) on 16 vCPUs, summing to 99 min.", "r²SCAN relaxation in a fixed cell, 19 runs (64 atoms, 18 k-points, spin-polarised): from 1.8 min (5 steps) to 15 min (7 steps) on 16 vCPUs, summing to 1.8 h.", "Together these used 55 vCPU-hours.", "Its runs, timed or not, include those on the perfect crystal, but not any shared ones behind its elements' energies and its competing phases."]}}